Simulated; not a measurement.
{"formula": "Nb2S9", "space_group": "P-1", "property": "point defect", "of": {"defect": "F on S's site", "site": ["S", "2i", 0.3978, 0.0927, 0.2061]}, "method": {"name": "DD-RSH-CAM supercell at one k-point, with the atoms held where r²SCAN+rVV10 left them after a search in PBEsol, and corrected for its size", "program": "VASP 6.6.1, with our DFT code for the band gap and the permittivities, and pydefect 0.10.1 for the correction", "known_error": "Seventeen donors' levels were 0.19 eV from measured ones on average, but the six deeper than 0.1 eV were 0.4 off and the worst 1.7."}, "notes": ["VASP then ran DD-RSH-CAM on three of the defect's structures and on the perfect cell, with the atoms held. Those are the states that were stable in r²SCAN or might become so, and the hybrid hasn't tested any other charge. The valence-band top is the perfect cell's highest level, moved by r²SCAN's step from its k-point to the true top, and the gap of 2.4 eV is DD-RSH-CAM's by our DFT code. DD-RSH-CAM's share of exact exchange falls from 100% at short range to 15% at long range, which is the inverse of the crystal's electronic permittivity, and is half way between at 0.4 Å. Where a band edge is made of d levels whose shell isn't full, DD-RSH-CAM's gap can be far too wide: by 1 to 3 eV in the monoxides from MnO to NiO (Liu et al., 2020, J. Phys.: Condens. Matter 32, 015502). In our tests it is 0.7 eV too wide in TiO₂, whose shell is empty, and in LiCoO₂, whose cobalt has no moment, it is 6.5 eV where HSE06 gives 4.2.", "Only the nearest neighbours are listed, so longer bonds may be left out.", "The remaining notes are on the crystal's structure and ground state.", "The gap in r²SCAN+rVV10 is typically 20 to 30% too narrow, by our tests."], "caution": "Some of these results are doubtful; see the notes after them.", "values": {"host_band_gap_eV": 2.4, "stable_charges": [0, -1], "transition_levels": [{"charges": "0/-1", "above_valence_band_eV": 0.86, "below_conduction_band_eV": 1.54}]}, "structure": {"cell": {"a": 7.793, "b": 8.143, "c": 7.886, "alpha": 98.66, "beta": 91.12, "gamma": 94.31}, "sites": [["Nb", "2i", 0.0921, 0.1371, 0.1006], ["Nb", "2i", 0.4133, 0.3958, 0.3591], ["S", "2i", 0.0087, 0.5847, 0.7934], ["S", "2i", 0.0323, 0.8592, 0.1928], ["S", "2i", 0.0916, 0.3104, 0.4102], ["S", "2i", 0.1781, 0.0031, 0.8114], ["S", "2i", 0.2301, 0.4304, 0.084], ["S", "2i", 0.3503, 0.6933, 0.4632], ["S", "2i", 0.3978, 0.0927, 0.2061], ["S", "2i", 0.4258, 0.3343, 0.6635], ["S", "2i", 0.4398, 0.7371, 0.8947]], "relaxed_in": "r²SCAN+rVV10", "starting_structure": "a guess, made by putting other elements into another crystal's structure, and relaxing or resizing it with learned potentials"}, "ground_state": {"method": "r²SCAN+rVV10", "program": "our DFT code", "energy_above_hull_meV_per_atom": 26, "magnetic_order": "none"}, "notes_on_the_results": {"notes": ["Charges from +1 to −1 were calculated, in a supercell of 66 atoms whose images lie 11.2 Å apart. There, at one mean-value k-point, away from Γ, VASP relaxed eleven defect structures with PBEsol, and then, with r²SCAN+rVV10, the best at each charge that the defect held. A relaxation stops, often at its first step in the second functional, once it is predicted to gain under 4 meV more in the first or 8 meV in the second, and that gain is counted. One that runs out of steps may have up to 50 meV left. The size correction (after Kumagai and Oba) uses a static permittivity of 5.3 to 9.1 by axis. Of three sites it is on the one that is lowest at a charge of +1, by 0.33 and 0.34 eV in PBEsol. Its other charges were started only there, and on another site its levels may differ. Of the nine sites that S has, only three were calculated.", "As the Fermi level rises through the gap, the defect's charge goes from 0 to −1. (0/−1) lies 0.86 eV above the valence-band top and 1.54 eV below the conduction-band bottom. No positive state was found to be stable in the gap (though the crossing (+1/0) lies only 0.08 eV inside the valence band).", "Counting from the valence-band top, the study from r²SCAN+rVV10's energies, in HSE06's gap of 2.0 eV, has (+1/0) at 0.06 eV; (0/−1) at 0.71 eV. That puts (+1/0) 1.98 eV and (0/−1) 1.34 eV below HSE06's conduction-band bottom.", "At a charge of 0, with one unpaired electron and 83% of the atoms' spin on two Nb, it has 2 Nb at 2.17 to 2.20 Å, where S had 1 S at 2.06 Å (of which 1 S is now 2.83 Å away), and lies 0.7 Å off the site, and one S atom has moved 0.8 Å off its site. At a charge of −1, it has 2 Nb at 2.15 to 2.26 Å, where S had 1 S at 2.06 Å (of which 1 S is now 2.81 Å away), and lies 0.7 Å off the site, and one S atom has moved 0.8 Å off its site.", "At a charge of +1, DD-RSH-CAM leaves a force of 0.8 eV/Å, net of any in the perfect cell, on an atom of a localised state that misses being stable by 0.08 eV, so that state might gain up to some tenths of an eV by relaxing."]}, "run_times": {"this_property": ["Our DFT code, r²SCAN DFPT permittivity and Born charges with their ground state (22 atoms, 48 k-points, further k-points of its own for the field's response): 69 s on 16 vCPUs (AMD EPYC).", "Our DFT code, RPA@r²SCAN dielectric matrix at one q-point with its ground state (22 atoms, 1 k-point, 2,057 empty bands, 150 eV screening cutoff): 50 s on 16 vCPUs (AMD EPYC).", "Our DFT code, DD-RSH-CAM single point (22 atoms, 36 k-points): 3.9 min on 32 vCPUs (AMD EPYC).", "Our DFT code, DD-RSH-CAM's screened stand-in single point with band energies (22 atoms, 36 k-points, bands at 3 k-points): 9.3 min on 32 vCPUs (AMD EPYC).", "Our DFT code, r²SCAN single point (22 atoms, 3×3×3 k-mesh): 8 s on 4 vCPUs (AMD EPYC).", "Our DFT code, r²SCAN single point (22 atoms, 90 k-points): 12 s on 16 vCPUs (AMD EPYC).", "Our DFT code, r²SCAN single point with band energies, 3 runs (22 atoms, 3×3×3 k-mesh): from 7 s (bands at 15 k-points) to 18 s (bands at 107 k-points) on 16 vCPUs (AMD EPYC), summing to 35 s.", "Our DFT code, HSE06 single point with band energies (22 atoms, 36 k-points, bands at 3 k-points): 4.4 min on 32 vCPUs (AMD EPYC).", "Our DFT code, r²SCAN single point with band energies (22 atoms, 48 k-points, bands at 4 k-points): 10 s on 16 vCPUs (AMD EPYC).", "Our DFT code, r²SCAN DFPT Γ-point phonons, permittivity and Born charges with their ground state (22 atoms, 48 k-points, further k-points of its own for the field's response): 2.6 min on 16 vCPUs (AMD EPYC).", "pydefect, finite-size charge corrections, 13 runs: 2 to 4 s each on 4 vCPUs (AMD EPYC), summing to 34 s.", "Its runs, timed or not, include those on the perfect crystal, and the semilocal search for the defect's structures."]}}